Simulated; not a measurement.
{"material": "amorphous SiO₂/largely crystalline HfO₂ with an oxide layer of 50% Ba and 50% La, at 3.6×10¹⁴ cations/cm²", "family": "thinner and thicker dipole layers between amorphous silica and largely crystalline hafnia", "design": {"dopant": "La", "codopant": "Ba", "share": 50, "cations": 4}, "added_cations_1e14_per_cm2": {"Ba": 1.81, "La": 1.81}, "method": "Learned potentials made this structure. NEP89 quenched the two films, and PET-MAD relaxed them, and then, with every mass set to 25 u, melted the middle of the stack at 5000 K, held it at 3200 K for 4.5 ps, cooled it to 1400 K in 9 ps and then to 100 K, and relaxed it. r²SCAN at 500 eV (PAW, Γ point, dipole correction) then relaxed it for up to 12 steps, towards 0.12 eV/Å. Atoms tagged 0 stayed where the potentials put them, and those tagged 2 moved as one body. The undoped stacks' and crystalline oxides' values were calculated beforehand in the DFT code, with the same PAW files. A threshold shift is the vacuum step of a blank, which is the same stack with a layer of HfO₂, less this stack's. The blank's layer has as many cations as this one. What HSE06 adds to the blank is taken from a blank with eight. No cell was tested for whether bonds still join the silica to the hafnia.", "check_against_measurements": "At this dose the method failed its check. With La, Al and Y, mean shifts from the blank were 0.165 V off, where predicting no shift gives 0.166, though the three came out in the measured order. From the stack with no layer, which wasn't the check's zero, they were 0.05 V off. The measured values were interpolated or scaled from other doses, and the other elements and quantities are unchecked at this one. No measured shift was compared for Ba. Measured with La alone, in other stacks: −55 mV for each 10¹⁴/cm² (Suarez-Segovia et al., IEEE Electron Device Letters), and −0.35 V from a cap of unknown dose (Sato et al., VLSI Symposium 2008).", "limits": "There is no silicon channel, gate metal or fixed charge, and the layer was put at the interface by hand. The potentials have no explicit long-range electrostatics. PET-MAD's energies favour large dipoles more than r²SCAN's do, so it probably exaggerates differences between layers. The slab's free faces can set its gap. The melt's height is fixed by an assumed volume for each oxide, which the added thickness mostly repeats.", "note": "This is one small glass. Its step scatters from glass to glass by 0.6 to 1.2 V, depending on the layer, so only the mean of many is a prediction. A state's shares are as the DFT code divides it among the atoms, and another division would give other shares.", "zero_of_the_shifts": "The blank only adds HfO₂ to HfO₂, which should shift nothing, yet its vacuum step lies 0.21 ± 0.05 V from that of the stack with no layer, for an unknown cause. So the zero of these shifts is unsure by about that much, and those from the blank were mostly more negative than the measured ones.", "threshold_shift_of_all_cells_V": {"mean": -0.642, "standard_error": 0.069, "cells": 128, "mean_from_the_stack_with_no_layer": -0.429}, "r2SCAN": {"vacuum_step_hafnia_less_silica_eV": -1.129, "slab_gap_eV": 4.302, "highest_filled_state_shares": {"O": 0.92, "Si": 0.0, "Hf": 0.03, "La": 0.03, "Ba": 0.02}, "lowest_empty_state_shares": {"O": 0.39, "Si": 0.0, "Hf": 0.61, "La": 0.0, "Ba": 0.0}, "threshold_shift_V": -0.381, "largest_force_left_eV_per_angstrom": 0.108, "dopants": {"Ba": {"effective_coordination_number": 4.83, "oxygen_bond_angstrom": 2.671, "share_of_its_oxygens_on_Si": 0.36, "share_of_its_oxygens_on_Hf": 0.73}, "La": {"effective_coordination_number": 5.57, "oxygen_bond_angstrom": 2.455, "share_of_its_oxygens_on_Si": 0.3, "share_of_its_oxygens_on_Hf": 0.7}}, "Si_O_Si_bridges": 47, "oxygens_on_one_Si": 3, "O_O_bonds": 0}, "structure_from_the_learned_potentials": {"cell_angstrom": [10.5, 10.5, 28.0], "elements": "O O O O O O Si O Si Si Si O O O O O Si Si Si O O O O O O Si Si Si O O O Si O O O O Si O O O O Si O O O O Si Si O O Si Si O O Si O O O O O Si Si Si Si O O O Si O O O Si O O Hf O O Hf O Hf O O O Hf O Hf O O O O Hf O Hf Hf Hf Hf O O O O O O Hf O O O Hf O Hf O O O O Hf O O Hf Hf O O O Hf O O Hf O Hf O O O Hf Hf O O O Hf Hf O O O O Hf O O O O La O O Ba Ba La O", "tags": "101110011011010001010010011000100001011110010000100011110011111001010101211122122221221112212111211211222111121122221212211221122111221221112221111111111", "positions_angstrom": [[7.943, 2.582, 9.783], [5.072, 6.774, 6.361], [5.894, 5.777, 9.585], [7.989, 4.395, 11.61], [0.877, 8.208, 11.906], [7.881, 7.636, 6.023], [1.552, 8.604, 6.366], [6.102, 8.37, 10.592], [4.331, 5.386, 9.593], [4.148, 9.952, 6.198], [6.676, 9.849, 10.932], [3.754, 6.41, 10.723], [2.979, 3.093, 6.268], [2.018, 4.914, 14.956], [3.766, 5.393, 8.09], [9.77, 1.144, 8.455], [4.413, 2.364, 6.499], [8.729, 0.303, 12.84], [8.202, 1.289, 8.859], [4.109, 3.88, 10.13], [1.189, 4.68, 7.85], [5.832, 3.13, 6.191], [3.816, 0.631, 10.187], [2.469, 7.542, 7.23], [9.342, 5.638, 5.302], [0.772, 6.671, 11.432], [3.818, 0.507, 11.901], [9.357, 4.074, 5.749], [6.7, 7.83, 8.215], [0.802, 9.751, 7.229], [0.989, 6.634, 9.812], [0.252, 5.694, 8.711], [4.373, 0.968, 5.651], [9.897, 6.681, 7.71], [2.63, 5.498, 5.767], [8.117, 6.763, 10.226], [3.447, 0.871, 8.652], [8.37, 1.798, 12.244], [10.311, 0.007, 12.457], [6.011, 2.822, 11.653], [9.848, 6.105, 11.946], [7.42, 2.819, 6.471], [1.883, 1.278, 8.469], [6.6, 1.26, 18.943], [0.444, 3.66, 5.661], [4.423, 2.023, 8.088], [1.805, 4.212, 6.393], [0.62, 0.262, 8.469], [3.892, 0.204, 13.589], [3.784, 10.035, 7.791], [9.432, 7.019, 6.17], [6.34, 7.835, 6.637], [2.276, 10.316, 11.878], [9.74, 4.806, 9.633], [6.681, 7.184, 9.665], [1.794, 5.657, 12.142], [8.34, 2.939, 5.063], [7.462, 1.465, 7.404], [3.555, 7.07, 13.408], [3.572, 2.177, 12.187], [4.499, 3.348, 11.597], [8.869, 5.475, 10.828], [3.377, 5.985, 12.26], [3.541, 6.37, 6.816], [8.438, 3.956, 7.147], [7.388, 0.08, 9.635], [2.795, 9.296, 5.493], [7.586, 2.86, 11.332], [5.598, 9.187, 6.073], [5.499, 0.049, 11.817], [0.24, 7.899, 5.626], [0.854, 9.766, 11.43], [7.836, 3.068, 20.919], [1.135, 10.009, 17.143], [2.315, 6.497, 18.906], [6.18, 6.343, 17.692], [7.835, 10.069, 20.919], [3.997, 1.314, 21.416], [3.582, 3.034, 17.289], [1.332, 6.564, 22.511], [7.879, 1.316, 22.876], [10.364, 6.566, 21.117], [10.363, 3.065, 21.119], [7.932, 2.927, 18.751], [2.626, 4.814, 22.887], [1.332, 3.064, 22.512], [1.237, 7.452, 16.039], [3.808, 10.152, 17.417], [9.098, 1.243, 19.256], [7.879, 4.816, 22.874], [6.586, 3.063, 22.506], [6.598, 8.394, 18.984], [9.249, 4.815, 21.404], [2.372, 3.141, 18.866], [4.911, 4.819, 17.447], [7.728, 10.073, 18.707], [0.186, 1.314, 22.932], [1.293, 4.824, 18.446], [8.614, 4.829, 19.23], [5.439, 1.313, 22.937], [6.243, 3.384, 17.728], [5.116, 1.607, 15.623], [1.332, 10.063, 22.512], [0.185, 4.815, 22.933], [2.585, 6.567, 20.93], [1.038, 1.896, 15.691], [7.866, 6.71, 18.746], [1.222, 8.177, 18.898], [5.077, 1.352, 17.593], [10.362, 10.064, 21.12], [4.621, 8.199, 15.635], [3.715, 1.356, 19.304], [5.11, 10.064, 21.124], [6.586, 6.563, 22.505], [2.626, 1.317, 22.888], [5.439, 8.313, 22.937], [3.123, 6.536, 15.332], [9.249, 1.314, 21.404], [1.222, 1.512, 18.681], [2.584, 3.068, 20.928], [7.836, 6.568, 20.919], [5.027, 8.36, 17.608], [3.572, 6.592, 17.387], [2.627, 8.316, 22.886], [3.998, 8.314, 21.414], [9.113, 8.36, 19.244], [10.38, 8.359, 17.405], [5.439, 4.814, 22.937], [7.878, 8.315, 22.873], [4.192, 4.592, 12.624], [2.388, 10.11, 18.776], [10.379, 1.241, 17.169], [0.185, 8.313, 22.934], [5.11, 3.064, 21.124], [4.521, 4.992, 15.542], [6.586, 10.063, 22.506], [9.25, 8.314, 21.403], [7.888, 9.672, 11.997], [9.116, 2.823, 17.139], [6.278, 10.041, 17.1], [5.11, 6.563, 21.122], [3.997, 4.814, 21.415], [2.584, 10.07, 20.93], [3.798, 4.815, 19.299], [8.304, 0.173, 14.351], [9.053, 6.848, 17.122], [3.224, 2.945, 14.826], [9.126, 10.024, 17.171], [0.535, 9.912, 9.865], [1.782, 9.816, 14.605], [10.234, 4.865, 15.931], [5.891, 10.152, 14.62], [3.731, 8.35, 19.278]]}, "structure_after_r2SCAN": {"cell_angstrom": [10.5, 10.5, 28.0], "elements": "O O O O O O Si O Si Si Si O O O O O Si Si Si O O O O O O Si Si Si O O O Si O O O O Si O O O O Si O O O O Si Si O O Si Si O O Si O O O O O Si Si Si Si O O O Si O O O Si O O Hf O O Hf O Hf O O O Hf O Hf O O O O Hf O Hf Hf Hf Hf O O O O O O Hf O O O Hf O Hf O O O O Hf O O Hf Hf O O O Hf O O Hf O Hf O O O Hf Hf O O O Hf Hf O O O O Hf O O O O La O O Ba Ba La O", "tags": "101110011011010001010010011000100001011110010000100011110011111001010101211122122221221112212111211211222111121122221212211221122111221221112221111111111", "positions_angstrom": [[7.923, 2.57, 9.787], [5.072, 6.774, 6.361], [5.952, 5.761, 9.553], [8.11, 4.39, 11.647], [1.003, 8.225, 11.892], [7.881, 7.636, 6.023], [1.552, 8.604, 6.366], [6.226, 8.335, 10.629], [4.386, 5.381, 9.578], [4.148, 9.952, 6.198], [6.805, 9.823, 10.912], [3.817, 6.409, 10.712], [2.979, 3.093, 6.268], [2.774, 4.718, 15.028], [3.766, 5.393, 8.09], [9.77, 1.144, 8.455], [4.413, 2.364, 6.499], [8.933, 0.319, 12.787], [8.202, 1.289, 8.859], [4.224, 3.864, 10.105], [1.189, 4.68, 7.85], [5.832, 3.13, 6.191], [3.848, 0.642, 10.175], [2.469, 7.542, 7.23], [9.342, 5.638, 5.302], [0.886, 6.689, 11.428], [3.988, 0.518, 11.896], [9.357, 4.074, 5.749], [6.7, 7.83, 8.215], [0.802, 9.751, 7.229], [1.051, 6.596, 9.806], [0.252, 5.694, 8.711], [4.373, 0.968, 5.651], [9.897, 6.681, 7.71], [2.63, 5.498, 5.767], [8.191, 6.737, 10.199], [3.447, 0.871, 8.652], [8.521, 1.807, 12.218], [10.5, 0.079, 12.377], [6.119, 2.84, 11.735], [9.955, 6.135, 11.924], [7.42, 2.819, 6.471], [1.883, 1.278, 8.469], [7.493, 1.05, 18.967], [0.444, 3.66, 5.661], [4.423, 2.023, 8.088], [1.805, 4.212, 6.393], [0.62, 0.262, 8.469], [4.179, 0.251, 13.603], [3.784, 10.035, 7.791], [9.432, 7.019, 6.17], [6.34, 7.835, 6.637], [2.492, 10.227, 11.929], [9.782, 4.781, 9.637], [6.748, 7.16, 9.657], [1.917, 5.752, 12.238], [8.34, 2.939, 5.063], [7.462, 1.465, 7.404], [3.847, 7.071, 13.434], [3.698, 2.176, 12.165], [4.61, 3.361, 11.584], [8.957, 5.478, 10.844], [3.521, 6.015, 12.28], [3.541, 6.37, 6.816], [8.438, 3.956, 7.147], [7.484, 0.016, 9.59], [2.795, 9.296, 5.493], [7.679, 2.865, 11.355], [5.598, 9.187, 6.073], [5.633, 0.073, 11.714], [0.24, 7.899, 5.626], [1.04, 9.782, 11.419], [8.762, 2.87, 20.94], [2.0, 9.794, 17.218], [3.224, 6.285, 18.937], [7.058, 6.121, 17.69], [8.762, 9.871, 20.941], [4.924, 1.116, 21.438], [4.444, 2.845, 17.31], [2.258, 6.365, 22.533], [8.806, 1.118, 22.898], [11.29, 6.367, 21.139], [11.29, 2.867, 21.141], [8.792, 2.727, 18.769], [3.553, 4.616, 22.909], [2.259, 2.865, 22.533], [2.087, 7.225, 16.152], [4.68, 9.929, 17.414], [9.998, 1.039, 19.267], [8.806, 4.618, 22.896], [7.513, 2.865, 22.528], [7.481, 8.186, 18.987], [10.176, 4.616, 21.425], [3.278, 2.95, 18.907], [5.769, 4.605, 17.401], [8.596, 9.864, 18.707], [1.112, 1.116, 22.954], [2.189, 4.617, 18.507], [9.488, 4.623, 19.235], [6.366, 1.115, 22.959], [7.1, 3.155, 17.724], [5.831, 1.386, 15.629], [2.259, 9.865, 22.534], [1.112, 4.617, 22.955], [3.512, 6.369, 20.952], [1.836, 1.665, 15.757], [8.733, 6.494, 18.764], [2.13, 7.962, 18.974], [5.96, 1.145, 17.612], [11.288, 9.865, 21.142], [5.462, 7.953, 15.616], [4.647, 1.151, 19.315], [6.037, 9.866, 21.146], [7.513, 6.365, 22.527], [3.553, 1.119, 22.91], [6.366, 8.115, 22.958], [3.893, 6.318, 15.364], [10.176, 1.116, 21.426], [2.145, 1.31, 18.743], [3.511, 2.87, 20.95], [8.763, 6.37, 20.94], [5.921, 8.136, 17.604], [4.447, 6.378, 17.391], [3.554, 8.118, 22.907], [4.925, 8.115, 21.436], [10.0, 8.157, 19.275], [11.258, 8.147, 17.508], [6.366, 4.616, 22.958], [8.805, 8.117, 22.895], [4.346, 4.626, 12.577], [3.302, 9.894, 18.803], [11.246, 1.024, 17.296], [1.112, 8.114, 22.955], [6.037, 2.866, 21.146], [5.332, 4.804, 15.512], [7.513, 9.864, 22.528], [10.176, 8.116, 21.425], [8.029, 9.698, 11.976], [9.972, 2.6, 17.178], [7.126, 9.84, 17.107], [6.037, 6.365, 21.144], [4.924, 4.615, 21.437], [3.511, 9.872, 20.951], [4.715, 4.618, 19.311], [8.589, 0.123, 14.305], [9.908, 6.668, 17.16], [3.888, 2.659, 14.889], [10.003, 9.815, 17.175], [0.673, 9.91, 9.861], [2.234, 9.54, 14.554], [11.004, 4.649, 15.97], [6.326, 9.948, 14.582], [4.658, 8.138, 19.287]]}, "run_times": ["melt and quench of 2 cells with the learned potential PET-MAD, 64 runs (153 atoms): 1,863 to 4,908 s each on 4 vCPUs (AMD EPYC, Intel Xeon).", "r²SCAN relaxation, 128 runs (153 atoms): 119 to 816 s each on 16 vCPUs (AMD EPYC, Intel Xeon).", "HSE06 single point, 4 runs (153 atoms): 329 to 444 s each on 16 vCPUs (AMD EPYC)."]}